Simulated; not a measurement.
{"formula": "SrBiO2Br", "space_group": "Cmcm", "property": "band gap", "method": {"name": "HSE06, without phonons or spin–orbit coupling, but for the values that name the coupling", "program": "dft", "known_error": "In our tests on 56 compounds of Tl, Pb or Bi, HSE06 without spin–orbit coupling missed the measured gap by 0.5 eV on average, and was usually too wide."}, "notes": ["HSE06's band edges were sought on its k-mesh, at points where the ground state's bands lie at or near their edges, and where its own levels pointed to a narrower gap. So a place that symmetry doesn't fix is usually taken from those bands, and is only rough.", "The change that spin–orbit coupling makes to the gap is from HSE06 made self-consistent with it.", "In our tests on 16 gaps under 4 eV, HSE06 with the coupling was 0.2 eV narrower than measured on average, and it can be 1 eV narrower in an ionic crystal.", "Coordinates of k are in the reciprocal axes of the conventional cell."], "structure": {"cell": {"a": 5.8, "b": 12.925, "c": 5.674}, "sites": [["Sr", "4c", 0, 0.1029, 0.25], ["Bi", "4c", 0, 0.4217, 0.25], ["O", "8e", 0.268, 0, 0], ["Br", "4c", 0, 0.7555, 0.25]], "relaxed_in": "r²SCAN", "starting_structure": "a measured one from the Crystallography Open Database"}, "values": {"band_gap_eV": 4.25, "gap_type": "indirect", "valence_top_at": "near k = (0.51, 0, 0)", "conduction_bottom_at": "zone-boundary point k = (0, 1, 0)", "least_direct_gap_eV": 4.51, "least_direct_gap_at": "near k = (0.4, 0.05, 0)", "band_gap_with_spin_orbit_eV": 4.04, "least_direct_gap_with_spin_orbit_eV": 4.18}, "ground_state": {"method": "r²SCAN", "program": "dft", "energy_above_hull_meV_per_atom": 0, "band_gap_eV": 3.67, "band_gap_with_spin_orbit_eV": 3.44, "magnetic_order": "none"}, "run_times": {"this_property": ["HSE06 single point with band energies, 2 runs (10 atoms): 12 s (3×3×3 k-mesh, bands at 5 k-points) and 13 s (36 k-points, bands at 3 k-points) on 16 vCPUs (AMD EPYC).", "HSE06+SOC single point with band energies (10 atoms, 3×3×3 k-mesh, bands at 5 k-points): 77 s on 16 vCPUs (AMD EPYC).", "Together these used 27 vCPU-minutes."]}}